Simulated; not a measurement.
{"formula": "CsI", "space_group": "Pm-3m", "property": "lattice thermal conductivity", "of": {"temperature_K": 600}, "method": {"name": "the phonons' Boltzmann equation with three-phonon, four-phonon and isotope scattering, and wave-like tunnelling between branches, on forces from r²SCAN+rVV10", "program": "The DFT code, phono3py 4.13 and FourPhonon 1.3, with our own scripts for the force constants", "known_error": "In our tests near 300 K, some in PBEsol, crystals that were too anharmonic for this method or had imaginary modes came out at 0.3 to 4 times the measured value."}, "notes": ["Wavevectors q are in the reciprocal axes of the conventional cell.", "The values leave out spin–orbit coupling.", "The remaining notes are on the crystal's structure and ground state.", "The gap of a halide in r²SCAN+rVV10 is typically 25 to 35% too narrow, by our tests.", "With spin–orbit coupling a gap in r²SCAN+rVV10 is usually too narrow, so it needn't be nearer the real one than the gap without."], "caution": "Some of these results are doubtful; see the notes after them.", "values": {"conductivity_W_per_m_K": null}, "structure": {"cell": {"a": 4.536}, "sites": [["Cs", "1a", 0, 0, 0], ["I", "1b", 0.5, 0.5, 0.5]], "relaxed_in": "r²SCAN+rVV10", "starting_structure": "a measured one from the Crystallography Open Database"}, "measured": ["The measured thermal conductivity of the lattice is 1.1 W/(m K), at room temperature (quoted by Knoop, thesis, 2022).", "Defects scatter too, so a real sample's value tends to lie below a perfect crystal's."], "ground_state": {"method": "r²SCAN+rVV10", "program": "dft", "energy_above_hull_meV_per_atom": 0, "magnetic_order": "none"}, "notes_on_the_results": {"notes": ["The conductivity isn't settled, since in displacements as large as thermal motion's at 600 K the cubic forces are 40.8% of the harmonic ones, and we trust force constants of the lattice at rest only up to 30%. The fitted force constants give no imaginary phonon.", "Its phonons' widths are on average 11.0% of their frequencies, where we trust this perturbation theory only up to 8%. Without four-phonon scattering, whose calculated rates are unsure once they are so high, the mean width would be 4.4%. The solution itself came to 0.44 W/(m K), as a mean over directions. That and the figures below may be far off, and count as no values. In our tests, crystals that were too anharmonic mostly came out at 0.4 to 0.9 times their measured conductivities, but CuI at 4 times. The force constants were fitted to the forces in 72 randomly displaced supercells, with Born charges found by perturbation theory with r²SCAN.", "The heat capacity is 0.89 MJ/(m³ K). In displacements as large as classical thermal motion's, the cubic forces are 41% of the harmonic ones. The strongest bonds set that figure, which says little of a loosely held atom. Over all the modes, most of which carry little heat, the phonons' widths are on average 11.0% of their frequencies, and would be 4.4% without four-phonon scattering. Four-phonon collisions make 47% of the scattering of those that carry the heat.", "Half of the heat is carried by phonons below 35 cm⁻¹, and nine tenths below 59, in a spectrum that reaches 92. Half is carried by free paths of over 2.9 nm, in modes that hold 5.1% of the heat capacity. Half is carried by phonons that are faster than 1.3 km/s, and half by those that live longer than 2.2 ps. These medians follow whichever modes still carry the heat, so more scattering can raise them.", "By frequency, in steps of 10 cm⁻¹ from zero, the shares of the heat are 18, 14, 11, 16, 18, 15 and 6%, with 3% above 70. By branch, counted from the lowest at each wavevector, they are 20, 28, 34, 9, 5 and 3%.", "These are the 8 modes with the largest shares of the heat on this mesh of 9,261 wavevectors, each with its number of equivalent wavevectors, its frequency, speed and lifetime, and their joint share: branch 2 at q = (1/21, 1/21, 0), ×12, 7 cm⁻¹, 1.4 km/s, 170 ps, 7.6%; branch 3 at q = (1/21, 0, 0), ×6, 8 cm⁻¹, 2.4 km/s, 89 ps, 6.9%; branch 3 at q = (1/21, 1/21, 0), ×12, 12 cm⁻¹, 2.4 km/s, 16 ps, 2.0%; branch 2 at q = (2/21, 2/21, 0), ×12, 14 cm⁻¹, 1.3 km/s, 56 ps, 1.6%; branch 3 at q = (2/21, 0, 0), ×6, 17 cm⁻¹, 2.3 km/s, 22 ps, 1.2%; branch 2 at q = (2/21, 1/21, 0), ×24, 11 cm⁻¹, 1.4 km/s, 17 ps, 1.1%; branch 3 at q = (2/21, 1/21, 0), ×24, 18 cm⁻¹, 2.3 km/s, 5.3 ps, 1.1%; branch 2 at q = (2/21, 2/21, 1/21), ×24, 14 cm⁻¹, 1.3 km/s, 16 ps, 0.9%. The modes nearest Γ also stand for the longer waves that the mesh misses, so their shares, and those of the lowest frequencies, depend on the mesh. The four-phonon rates are sampled at random, so the lifetime and share of a mode that is scattered mostly that way can be far off.", "It would be 194% higher without four-phonon scattering, the same with one isotope of each element, and 4% lower by relaxation times, which treat every collision as resisting the flow. The rise without four-phonon scattering is more than those collisions' share suggests, partly since it rests on modes with little other scattering, which are sampled coarsely. Tunnelling between modes gives 11% of it, or 0.05 W/(m K), which is left out of the shares of the heat above. Our own correction for the longest sound waves, which phono3py's mesh samples poorly, gives 6% of the conductivity. In grains of 100 nm, whose walls scatter every phonon, it is 0.37 W/(m K), or 84% as much. That includes 0.05 W/(m K) of tunnelling, which was calculated again with the walls' scattering added to the modes' widths. Of the heat in those grains, tunnelling aside, half is carried below 40 cm⁻¹ and nine tenths below 61, and the lowest three branches carry 79%. Tunnelling isn't calculated again for the mean values without four-phonon scattering and with one isotope of each element, but is held at 0.05 W/(m K).", "By the fitted force constants, the lowest optical mode at Γ is 65 cm⁻¹, with 51% of its kinetic energy on I and 49% on Cs; and the lowest mode of the waves that double the cell, at M, is 41 cm⁻¹, with 100% of its kinetic energy on Cs. A mode can be low because its atoms are heavy, so these shares needn't show which atom is held most loosely.", "At 600 K its phonons are strongly damped. Heat then also shifts their frequencies, which is left out, and can change the value by a third or more.", "A separate calculation of its harmonic spectrum, by frozen waves, found no imaginary mode at its own wavevectors.", "The remaining notes are on the crystal's structure and ground state.", "Only estimates put some other structures of this formula higher, so one may still be lower. They rest partly on stored DFT results in the DFT code's r²SCAN, shifted by a fit to the scale of the DFT code's r²SCAN+rVV10, and partly on a structure that a learned potential relaxed, and DFT didn't."]}, "run_times": {"this_property": ["Drawing of randomly displaced supercells: 1 s on 4 vCPUs (Intel Xeon).", "r²SCAN+rVV10 single point, 64 runs: from 9 s (18 atoms, 4 k-points) to 49 s (30 atoms, 4 k-points) on 4 vCPUs, summing to 26 min.", "r²SCAN+rVV10 single point, 12 runs: from 6 s (32 atoms, 4 k-points) to 23 s (30 atoms, 2×2×2 k-mesh) on 16 vCPUs, summing to 2.2 min.", "r²SCAN DFPT permittivity and Born charges with their ground state (2 atoms, 5×5×5 k-mesh, further k-points of its own for the field's response): 16 s on 4 vCPUs (Intel Xeon).", "phono3py and FourPhonon, phonon Boltzmann transport with three-phonon scattering and randomly sampled four-phonon processes, after a fit of force constants to given forces (2 atoms, 9,261 three-phonon q-points): 2.8 min on 16 vCPUs (Intel Xeon).", "Together these used 3.1 vCPU-hours."]}}